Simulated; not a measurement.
{"formula": "Ca2Au3Ga", "space_group": "Fmmm", "property": "Bader charges", "method": {"name": "r²SCAN, with Bader's analysis of the density", "program": "our DFT code", "known_error": "In our tests on over 100 crystals, our DFT code's and VASP's mean charges of an element differed by 0.01 e in the median, and by about 0.3 e at most, in perchlorates, where our DFT code's match a calculation with all the electrons."}, "notes": ["Sites are numbered by element in the order of the structure's list, and are given only where an element's atoms differ by 0.05 e or more.", "A Bader charge is not an oxidation state: in a salt it's usually smaller, and in an alloy it also counts how the atoms share the space.", "Our own script averages the atoms' charges, and gives any maximum of the density on a bond between two like atoms of a non-metal or metalloid to those atoms.", "Electrons between the atoms, as in an electride, count as an atom's unless the density has a maximum there.", "The values leave out spin–orbit coupling."], "caution": "The crystal's structure or ground state is in some doubt; see the notes after the results.", "structure": {"cell": {"a": 7.228, "b": 9.239, "c": 15.889}, "sites": [["Ca", "8f", 0.25, 0.25, 0.25], ["Ca", "8g", 0.2416, 0, 0], ["Au", "8i", 0, 0, 0.1731], ["Au", "16m", 0, 0.2383, 0.4131], ["Ga", "8i", 0, 0, 0.3331]], "relaxed_in": "r²SCAN", "starting_structure": "a calculated one from the Alexandria database"}, "values": {"mean_charges_e": {"Ca": 1.44, "Au": -0.99, "Ga": 0.07}, "charges_of_unlike_sites_e": {"Au1": -1.05, "Au2": -0.95}, "mean_basin_volumes_Å3": {"Ca": 13.6, "Au": 28.6, "Ga": 19.7}}, "ground_state": {"method": "r²SCAN", "program": "our DFT code", "energy_above_hull_meV_per_atom": 26, "magnetic_order": "none"}, "notes_on_the_results": {"notes": ["The remaining notes are on the crystal's structure and ground state.", "Another structure of this formula, one built by analogy with a form of Ca₂Au₃Zn, in space group Cm, lies 24 meV per atom below the crystal."]}, "run_times": {"this_property": ["Our DFT code, r²SCAN single point with Bader charges (12 atoms, 320 k-points): 81 s on 4 vCPUs (Intel Xeon)."]}}